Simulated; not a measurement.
{"formula": "RbTaB2O6", "space_group": "Pmn2_1", "property": "Bader charges", "method": {"name": "r²SCAN, with Bader's analysis of the density", "program": "our DFT code", "known_error": "In our tests on over 100 crystals, our DFT code's and VASP's mean charges of an element differed by 0.01 e in the median, and by about 0.3 e at most, in perchlorates, where our DFT code's match a calculation with all the electrons."}, "notes": ["Sites are numbered by element in the order of the structure's list, and are given only where an element's atoms differ by 0.05 e or more.", "A Bader charge is not an oxidation state: in a salt it's usually smaller, and in an alloy it also counts how the atoms share the space.", "Our own script averages the atoms' charges, and gives any maximum of the density on a bond between two like atoms of a non-metal or metalloid to those atoms.", "The values leave out spin–orbit coupling.", "The remaining notes are on the crystal's structure and ground state.", "In a wide-gap oxide of Ti, V, Nb, Ta, Mo or W, the gap in r²SCAN is typically 0 to 15% below the measured edge of absorption, by our tests."], "values": {"mean_charges_e": {"Rb": 0.91, "Ta": 3.1, "B": 2.43, "O": -1.48}, "charges_of_unlike_sites_e": {"O1": -1.65, "O2": -1.22, "O3": -1.51, "O4": -1.49}, "mean_basin_volumes_Å3": {"Rb": 27.2, "Ta": 9.0, "B": 1.7, "O": 16.7}}, "structure": {"cell": {"a": 7.492, "b": 3.905, "c": 9.556}, "sites": [["Rb", "2a", 0, 0.0475, 0], ["Ta", "2a", 0, 0.3527, 0.3947], ["B", "4b", 0.1652, 0.5158, 0.682], ["O", "2a", 0, 0.545, 0.7492], ["O", "2a", 0, 0.8788, 0.3956], ["O", "4b", 0.1813, 0.3945, 0.55], ["O", "4b", 0.1906, 0.3779, 0.2553]], "relaxed_in": "r²SCAN", "starting_structure": "a calculated one from the Materials Project"}, "ground_state": {"method": "r²SCAN", "program": "our DFT code", "energy_above_hull_meV_per_atom": 0, "magnetic_order": "none"}, "run_times": {"this_property": ["Our DFT code, r²SCAN single point with Bader charges (20 atoms, 144 k-points): 32 s on 4 vCPUs (AMD EPYC)."]}}